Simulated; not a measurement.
{"formula": "MgRhPt2", "space_group": "P4/mmm", "property": "electric field gradients and quadrupole couplings", "method": {"name": "r²SCAN", "program": "dft", "known_error": "These runs use's own PAW data, which differ from the ground state's."}, "notes": ["The gradients are for atoms at rest. Vzz is the tensor's principal value of largest size. A coupling is the size of eQVzz/h, for the isotope's tabulated quadrupole moment Q (Stone, IAEA, INDC(NDS)-0833, 2021).", "Spin–orbit coupling is left out, which can move the gradients at and beside Pt. In our tests it moved some heavy elements' by next to nothing, and Bi's in Bi₂Se₃ by over half.", "We haven't compared a gradient at Pt with measurement, so the known error doesn't cover it."], "caution": "Some of these results are doubtful; see the notes after them.", "structure": {"cell": {"a": 3.886, "c": 3.931}, "sites": [["Mg", "1a", 0, 0, 0], ["Rh", "1c", 0.5, 0.5, 0], ["Pt", "2e", 0, 0.5, 0.5]], "relaxed_in": "r²SCAN", "starting_structure": "a calculated one from the Alexandria database"}, "values": {"sites": {"Mg": {"Vzz_1e21_V_per_m2": 0.11, "asymmetry": 0.0, "isotope": "25Mg", "quadrupole_coupling_size_MHz": 0.545, "highest_NQR_line_MHz": 0.163}, "Rh": {"Vzz_1e21_V_per_m2": -2.49, "asymmetry": 0.0}, "Pt": {"Vzz_1e21_V_per_m2": -11.0, "asymmetry": 0.09, "Vzz_axis": "at right angles to c"}}}, "ground_state": {"method": "r²SCAN", "program": "dft", "energy_above_hull_meV_per_atom": 27, "magnetic_order": "none"}, "notes_on_the_results": {"notes": ["Among the atoms of Pt, Vzz lies along 2 different directions.", "By Löwdin's projections in the DFT code, Pt's d orbitals hold 9.06 electrons, and dxy + dx²−y² − (dxz + dyz)/2 − dz² is +0.11, with z along the axis of Vzz. These counts move charge from anions to cations, so they compare only between sites with like neighbours, and to about 0.03 electron. A positive imbalance makes Vzz more positive, but uneven p orbitals, which aren't counted, often outweigh it.", "The gradient at Pt is what is left of large parts that cancel.", "At Mg and Rh, a coarser mesh of k-points may change the gradient by up to a quarter, or by 0.04 × 10²¹ V/m² where it is small."]}, "run_times": {"this_property": ["r²SCAN single point with electric field gradients (4 atoms, 16,758 k-points): 62 s on 4 vCPUs (Intel Xeon).", "r²SCAN single point with electric field gradients on a coarser k-mesh as a check (4 atoms, 6,300 k-points): 46 s on 4 vCPUs (Intel Xeon).", "r²SCAN single point (4 atoms, 3,528 k-points): 30 s on 4 vCPUs (Intel Xeon).", "Together these used 9.2 vCPU-minutes."]}}